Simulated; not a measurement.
{"formula": "CuCl", "space_group": "Pa-3", "property": "phonon spectrum", "method": {"name": "harmonic phonons by finite displacements in r²SCAN", "program": "The DFT code for the forces and phonopy 4.13 for the interpolation, with our own scripts for the force constants and sums", "known_error": "In our tests of r²SCAN on insulators without moments, the highest optical frequency at Γ, without any longitudinal shift, was typically 1.3% from the measured one (91 crystals) and the entropy at 298 K 1.2% (62), with nine in ten within about 6 and 4%, but one soft polar mode was 30% too low."}, "notes": ["The force constants are from frozen waves at 4 distinct wavevectors, on a superlattice that is at least 13 Å across.", "The LO–TO splitting is from Born charges and ε∞ found by perturbation theory with r²SCAN.", "The sums over the modes are given whether or not the crystal survives to each temperature, and leave out anharmonicity and thermal expansion.", "An instability between the calculated wavevectors could be missed, as could a weak one to a uniform strain.", "The Debye temperature is that of a Debye spectrum with the same mean frequency, and can lie far from the usual one, which rests on the sound waves.", "The dispersion's lines are in the reciprocal axes of the conventional cell, and run from Γ up to the wave that doubles the primitive cell. A point with * is interpolated, which is least sure for the lowest branches, and can make a real mode imaginary. At ζ = 0 the longitudinal modes have their shift for that direction.", "The remaining notes are on the crystal's structure and ground state.", "Another structure of this formula, one from Alexandria in space group I4/m, lies 49 meV per atom below the crystal.", "A real form can lie above another if it is made at high pressure or temperature. DFT can also misrank two forms, as r²SCAN puts rutile above anatase, and hcp Co above bcc.", "r²SCAN binds monovalent Cu in halides too weakly against divalent Cu and the metal, by 0.3 to 0.5 eV for each Cu atom in our tests against measurement. So it makes the real CuCl, CuBr and CuI unstable, and halides with less Cu too stable.", "r²SCAN puts Cu's and Ag's filled d levels too high, so such a compound's gap is typically 1 to 2 eV too narrow, and can close."], "values": {"has_imaginary_modes": false, "highest_frequency_cm-1": 260, "optical_frequencies_at_gamma_cm-1": [62, 63, 63, 67, 67, 67, 67, 67, 72, 72, 72, 86, 94, 94, 94, 112, 112, 112, 128, 128, 128, 130, 130, 130, 133, 167, 167, 167, 174, 205, 205, 205, 207, 207, 224, 224, 224, 246, 246, 246, 255, 255, 255, 257, 257], "frequencies_at_zone_boundary_cm-1": {"X": [46, 46, 47, 47, 63, 63, 67, 67, 68, 68, 71, 71, 79, 79, 83, 83, 96, 96, 108, 108, 124, 124, 131, 131, 135, 135, 141, 141, 152, 152, 171, 171, 206, 206, 213, 213, 226, 226, 230, 230, 237, 237, 246, 246, 255, 255, 258, 258], "M": [51, 51, 51, 51, 61, 61, 61, 61, 70, 70, 70, 70, 87, 87, 87, 87, 109, 109, 109, 109, 120, 120, 120, 120, 140, 140, 140, 140, 163, 163, 163, 163, 213, 213, 213, 213, 226, 226, 226, 226, 238, 238, 238, 238, 256, 256, 256, 256], "R": [57, 57, 57, 57, 62, 62, 62, 62, 64, 64, 64, 64, 89, 89, 89, 89, 116, 116, 116, 116, 118, 118, 118, 118, 141, 141, 141, 141, 167, 167, 167, 167, 211, 211, 211, 211, 230, 230, 230, 230, 233, 233, 233, 233, 253, 253, 253, 253]}, "dispersion_cm-1": {"(ζ, 0, 0)": {"ζ = 0": [0, 0, 0, 62, 63, 63, 67, 67, 67, 67, 67, 72, 72, 72, 86, 94, 94, 94, 112, 112, 127, 128, 128, 130, 130, 130, 133, 137, 167, 167, 167, 174, 205, 205, 207, 207, 224, 224, 224, 224, 247, 247, 249, 255, 255, 255, 257, 257], "ζ = 1/4*": [26, 26, 51, 60, 60, 64, 64, 66, 67, 67, 70, 70, 71, 74, 83, 89, 90, 98, 116, 118, 119, 120, 126, 130, 133, 134, 134, 143, 157, 163, 168, 176, 205, 206, 207, 213, 219, 224, 225, 229, 242, 246, 248, 249, 251, 255, 258, 260], "ζ = 1/2": [46, 46, 47, 47, 63, 63, 67, 67, 68, 68, 71, 71, 79, 79, 83, 83, 96, 96, 108, 108, 124, 124, 131, 131, 135, 135, 141, 141, 152, 152, 171, 171, 206, 206, 213, 213, 226, 226, 230, 230, 237, 237, 246, 246, 255, 255, 258, 258]}, "(ζ, ζ, 0)": {"ζ = 0": [0, 0, 0, 62, 63, 63, 67, 67, 67, 67, 67, 72, 72, 72, 86, 94, 94, 94, 112, 112, 127, 128, 128, 130, 130, 130, 133, 137, 167, 167, 167, 174, 205, 205, 207, 207, 224, 224, 224, 224, 247, 247, 249, 255, 255, 255, 257, 257], "ζ = 1/4*": [34, 35, 57, 58, 61, 62, 65, 66, 67, 69, 71, 72, 74, 75, 84, 90, 91, 98, 116, 117, 117, 121, 126, 127, 134, 136, 136, 149, 152, 164, 165, 174, 206, 208, 210, 215, 218, 223, 226, 230, 240, 242, 244, 250, 250, 253, 259, 260], "ζ = 1/2": [51, 51, 51, 51, 61, 61, 61, 61, 70, 70, 70, 70, 87, 87, 87, 87, 109, 109, 109, 109, 120, 120, 120, 120, 140, 140, 140, 140, 163, 163, 163, 163, 213, 213, 213, 213, 226, 226, 226, 226, 238, 238, 238, 238, 256, 256, 256, 256]}, "(ζ, ζ, ζ)": {"ζ = 0": [0, 0, 0, 62, 63, 63, 67, 67, 67, 67, 67, 72, 72, 72, 86, 94, 94, 94, 112, 112, 127, 128, 128, 130, 130, 130, 133, 137, 167, 167, 167, 174, 205, 205, 207, 207, 224, 224, 224, 224, 247, 247, 249, 255, 255, 255, 257, 257], "ζ = 1/4*": [41, 41, 58, 59, 59, 63, 63, 64, 68, 68, 71, 71, 77, 86, 87, 89, 89, 102, 115, 115, 121, 123, 123, 127, 135, 136, 136, 148, 156, 164, 164, 173, 207, 207, 214, 214, 222, 222, 223, 231, 240, 240, 242, 242, 250, 256, 259, 259], "ζ = 1/2": [57, 57, 57, 57, 62, 62, 62, 62, 64, 64, 64, 64, 89, 89, 89, 89, 116, 116, 116, 116, 118, 118, 118, 118, 141, 141, 141, 141, 167, 167, 167, 167, 211, 211, 211, 211, 230, 230, 230, 230, 233, 233, 233, 233, 253, 253, 253, 253]}}, "density_of_states": {"bin_width_cm-1": 20, "percent_of_modes": [0, 1, 8, 17, 8, 8, 13, 5, 6, 0, 9, 12, 13]}, "mean_frequency_cm-1": 144, "mean_frequency_by_element_cm-1": {"Cu": 99, "Cl": 189}, "debye_temperature_of_the_mean_frequency_K": 276, "widest_gap_cm-1": 29, "branch_groups": [{"branches": 32, "range_cm-1": [0, 176], "kinetic_energy_percent": {"Cu": 69, "Cl": 31}}, {"branches": 16, "range_cm-1": [205, 260], "kinetic_energy_percent": {"Cl": 88, "Cu": 12}}], "zero_point_energy_meV_per_atom": 26.8, "vibrational_free_energy_meV_per_atom": {"50 K": 26, "100 K": 21, "200 K": -3, "298 K": -37, "600 K": -186, "1000 K": -443}, "vibrational_entropy_J_per_K_mol_atoms": {"50 K": 5.5, "100 K": 14.8, "200 K": 28.9, "298 K": 38.1, "600 K": 55.1, "1000 K": 67.8}, "isochoric_heat_capacity_J_per_K_mol_atoms": {"50 K": 9.5, "100 K": 17.4, "200 K": 22.5, "298 K": 23.8, "600 K": 24.6, "1000 K": 24.8}, "isochoric_specific_heat_at_298_K_J_per_g_K": 0.48, "mean_on_site_force_constant_N_per_m": {"Cu": 45, "Cl": 82}, "rms_displacement_along_one_axis_at_298_K_Å": {"Cu": 0.143, "Cl": 0.114}, "rms_displacement_along_one_axis_at_0_K_Å": {"Cu": 0.057, "Cl": 0.056}}, "measured": ["Measured on CuCl (sphalerite, F-43m): Debye temperature 240 K (300 K).", "Measured on CuCl (F-43m): Debye temperature 179 K.", "Measured on CuCl (cubic, F-43m): heat capacity 48.6 J/(mol K).", "Measured on CuCl (F-43m): heat capacity 48.5 J/(mol K) (298 K).", "Measured on CuCl (F-43m): highest zone-centre phonon 166 cm⁻¹ (4.2 K, inelastic neutron scattering).", "Measured on CuCl (F-43m): highest zone-centre phonon 173 cm⁻¹ (single crystal, 80 K, Raman).", "Measured on CuCl (F-43m): standard entropy 86.2 J/(mol K) (298 K).", "Measured on CuCl (F-43m): standard entropy 86.2 J/(mol K) (298.15 K, evaluated compilation)."], "structure": {"cell": {"a": 6.513}, "sites": [["Cu", "8c", 0.1188, 0.1188, 0.1188], ["Cl", "8c", 0.3432, 0.3432, 0.3432]], "relaxed_in": "r²SCAN", "starting_structure": "a calculated one from the Materials Project"}, "ground_state": {"method": "r²SCAN", "program": "dft", "energy_above_hull_meV_per_atom": 77, "magnetic_order": "none"}, "notes_on_the_results": {"notes": ["The optical frequencies at Γ are without the shift of the longitudinal modes, which takes none above the highest.", "The zone's boundary is listed only where a wave doubles the cell. The softest mode there has 76% of its kinetic energy on Cu and 24% on Cl, and moves the atoms mostly across the wavevector. Cu moves furthest."]}, "run_times": {"this_property": ["r²SCAN single point (16 atoms, 256 k-points): 21 s on 4 vCPUs (AMD EPYC).", "r²SCAN single point, 18 runs: from 27 s (16 atoms, 256 k-points) to 88 s (32 atoms, 128 k-points) on 16 vCPUs (AMD EPYC), summing to 20 min.", "r²SCAN DFPT permittivity and Born charges with their ground state (16 atoms, 5×5×5 k-mesh, further k-points of its own for the field's response): 29 s on 16 vCPUs (AMD EPYC).", "phonopy, phonon spectrum and thermal properties from given force constants (16 atoms): 3 s on 4 vCPUs (AMD EPYC).", "phonopy, phonon density of states from given force constants (16 atoms): 2 s on 4 vCPUs (AMD EPYC).", "phonopy, phonon dispersion from given force constants (16 atoms): 2 s on 4 vCPUs (AMD EPYC).", "Together these used 5.5 vCPU-hours."]}}